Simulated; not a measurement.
{"formula": "Hf3Si2", "space_group": "P4/mbm", "property": "formation and cohesive energy", "units": {"formation energy": "eV per atom", "cohesive energy": "eV per atom"}, "notes": ["These energies are for 0 K, without zero-point motion, and without spin–orbit coupling unless their method names it.", "The starting structure is a calculated one from the Materials Project, with 10 atoms in the primitive cell.", "A method without structure_from relaxed the crystal itself. Its time sums all of its runs on this crystal, with any search of magnetic orders. A method with structure_from starts from that ground state, whose runs its time leaves out, and so does one with relaxed_again_from, which then relaxes the crystal by its own method. Runs on elements and free atoms, which many crystals share, are mostly left out too. Machines differ, so like runs' times can differ severalfold. K-points are counted before symmetry."], "notes_on_several_methods": [{"methods": ["r²SCAN in our DFT code", "r²SCAN in VASP 6.6.1", "r²SCAN+rVV10", "r²SCAN+rVV10, corrected for spin–orbit coupling", "r²SCAN, corrected for spin–orbit coupling"], "note": "In tests, the formation energies of hafnium's oxides and nitrides differed by up to 0.07 eV per atom between programs that used the same functional."}], "calculated": {"learned potentials": [{"method": "MACE-MPA-0 (a learned potential that was trained on PBE), at its own relaxed structure and not DFT's", "program": "UPET 0.3.1; MACE 0.3.16; ASE 3.30", "values": {"formation energy": -0.808}, "vCPU_hours": 0.29, "longest_run": "The learned potentials MACE-MPA-0, PET-MAD, PET-OMat and PET-OMATPES, relaxation in each (36 atoms): 34 s on 4 vCPUs (Intel Xeon)", "time_is_shared_with": ["PET-MAD", "PET-OMATPES", "PET-OMat"]}, {"method": "PET-MAD (a learned potential that was trained on r²SCAN), at its own relaxed structure and not DFT's", "program": "UPET 0.3.1; MACE 0.3.16; ASE 3.30", "values": {"formation energy": -0.848}, "vCPU_hours": 0.29, "longest_run": "The learned potentials MACE-MPA-0, PET-MAD, PET-OMat and PET-OMATPES, relaxation in each (36 atoms): 34 s on 4 vCPUs (Intel Xeon)", "time_is_shared_with": ["PET-OMATPES", "PET-OMat", "MACE-MPA-0"]}, {"method": "PET-OMat (a learned potential that was trained on PBE), at its own relaxed structure and not DFT's", "program": "UPET 0.3.1; MACE 0.3.16; ASE 3.30", "values": {"formation energy": -0.8}, "vCPU_hours": 0.29, "longest_run": "The learned potentials MACE-MPA-0, PET-MAD, PET-OMat and PET-OMATPES, relaxation in each (36 atoms): 34 s on 4 vCPUs (Intel Xeon)", "time_is_shared_with": ["PET-MAD", "PET-OMATPES", "MACE-MPA-0"]}, {"method": "PET-OMATPES (a learned potential that was trained on r²SCAN), at its own relaxed structure and not DFT's", "program": "UPET 0.3.1; MACE 0.3.16; ASE 3.30", "values": {"formation energy": -0.843}, "vCPU_hours": 0.29, "longest_run": "The learned potentials MACE-MPA-0, PET-MAD, PET-OMat and PET-OMATPES, relaxation in each (36 atoms): 34 s on 4 vCPUs (Intel Xeon)", "time_is_shared_with": ["PET-MAD", "PET-OMat", "MACE-MPA-0"]}], "the local density approximation": [{"method": "LDA", "program": "our DFT code", "notes": ["Its PAW files were made for PBE, and in tests two programs' LDA formation energies typically differed by 0.01 eV per atom, and by 0.02 in oxides."], "values": {"formation energy": -0.868}, "vCPU_hours": 0.15, "longest_run": "Our DFT code, LDA single point with band energies (10 atoms, 252 k-points, bands at 138 k-points): 25 s on 4 vCPUs (AMD EPYC)"}], "GGAs": [{"method": "AM05", "program": "VASP 6.6.1", "values": {"formation energy": -0.889}}, {"method": "BLYP", "program": "our DFT code", "values": {"formation energy": -0.596}, "vCPU_hours": 0.31, "longest_run": "Our DFT code, BLYP single point with band energies (10 atoms, 224 k-points, bands at 138 k-points): 34 s on 4 vCPUs (AMD EPYC)"}, {"method": "PBE", "program": "VASP 6.6.1", "values": {"formation energy": -0.794}}, {"method": "PBE", "program": "our DFT code", "values": {"formation energy": -0.796}, "vCPU_hours": 0.46, "longest_run": "Our DFT code, PBE single point (20 atoms, 96 k-points, spin-polarised, light settings): 62 s on 4 vCPUs (Intel Xeon)"}, {"method": "PBEsol", "program": "our DFT code", "values": {"formation energy": -0.866}, "vCPU_hours": 0.36, "longest_run": "Our DFT code, PBEsol single point (20 atoms, 96 k-points, spin-polarised, light settings): 35 s on 4 vCPUs (AMD EPYC)"}, {"method": "PBEsol", "program": "VASP 6.6.1", "values": {"formation energy": -0.862}}, {"method": "revPBE", "program": "our DFT code", "values": {"formation energy": -0.777}, "vCPU_hours": 0.31, "longest_run": "Our DFT code, revPBE single point (20 atoms, 96 k-points, spin-polarised, light settings): 26 s on 4 vCPUs (AMD EPYC)"}, {"method": "RPBE", "program": "our DFT code", "values": {"formation energy": -0.769}, "vCPU_hours": 0.28, "longest_run": "Our DFT code, RPBE single point (20 atoms, 96 k-points, spin-polarised, light settings): 32 s on 4 vCPUs (AMD EPYC)"}], "GGAs with dispersion forces": [{"method": "BEEF-vdW", "program": "VASP 6.6.1", "values": {"formation energy": -0.782}}, {"method": "optB86b-vdW", "program": "VASP 6.6.1", "values": {"formation energy": -0.8}}, {"method": "optB88-vdW", "program": "VASP 6.6.1", "values": {"formation energy": -0.728}}, {"method": "PBE+D3", "program": "our DFT code", "values": {"formation energy": -0.874}, "vCPU_hours": 0.29, "longest_run": "Our DFT code, PBE+D3 single point (10 atoms, 180 k-points, spin-polarised, light settings): 29 s on 4 vCPUs (AMD EPYC)"}, {"method": "rev-vdW-DF2", "program": "VASP 6.6.1", "values": {"formation energy": -0.792}}, {"method": "revPBE+D3", "program": "our DFT code", "values": {"formation energy": -0.923}, "vCPU_hours": 0.42, "longest_run": "Our DFT code, revPBE+D3 single point (20 atoms, 96 k-points, spin-polarised, light settings): 62 s on 4 vCPUs (Intel Xeon)"}, {"method": "rVV10", "program": "VASP 6.6.1", "values": {"formation energy": -0.7}}, {"method": "vdW-DF-cx", "program": "VASP 6.6.1", "values": {"formation energy": -0.837}}, {"method": "vdW-DF2", "program": "VASP 6.6.1", "values": {"formation energy": -0.526}}, {"method": "vdW-DF3-opt2", "program": "VASP 6.6.1", "values": {"formation energy": -0.798}}, {"method": "BEEF-vdW, with its ensemble's spread", "program": "VASP 6.6.1", "relaxed_again_from": "r²SCAN", "uncertainty_of_the_calculation": {"formation energy": 0.16}, "values": {"formation energy": -0.782}}], "meta-GGAs": [{"method": "LAK", "program": "VASP 6.6.1", "values": {"formation energy": -0.784}}, {"method": "MS2", "program": "VASP 6.6.1", "values": {"formation energy": -0.737}}, {"method": "OFR2", "program": "VASP 6.6.1", "notes": ["In our tests this functional took one or more elements, which it isn't run on, to energies that seem too low by over 0.1 eV per atom. A compound could do the same."], "values": {"formation energy": -0.787}}, {"method": "revTPSS", "program": "VASP 6.6.1", "notes": ["In our tests this functional took one or more elements, which it isn't run on, to energies that seem too low by over 0.1 eV per atom. A compound could do the same."], "values": {"formation energy": -0.916}}, {"method": "r²SCAN", "program": "our DFT code", "values": {"formation energy": -0.843, "cohesive energy": 6.53}, "vCPU_hours": 0.52, "H100_GPU_hours": 0.0017, "longest_run": "Our DFT code, r²SCAN relaxation (10 atoms, 216 k-points, spin-polarised, 6 steps): 88 s on 4 vCPUs (Intel Xeon Platinum 8259CL)"}, {"method": "r²SCAN", "program": "VASP 6.6.1", "values": {"formation energy": -0.848, "cohesive energy": 6.57}}, {"method": "r²SCAN", "program": "ABINIT 10.8.3", "values": {"formation energy": -0.841}}, {"method": "r²SCAN+D3", "program": "our DFT code", "values": {"formation energy": -0.882}, "vCPU_hours": 0.57, "longest_run": "Our DFT code, r²SCAN+D3 single point (20 atoms, 96 k-points, spin-polarised, light settings): 54 s on 4 vCPUs (AMD EPYC)"}, {"method": "r²SCAN+D4", "program": "our DFT code", "values": {"formation energy": -0.855}, "vCPU_hours": 0.84, "longest_run": "Our DFT code, r²SCAN+D4 single point (20 atoms, 96 k-points, spin-polarised, light settings): 51 s on 4 vCPUs (AMD EPYC)"}, {"method": "r²SCAN+rVV10", "program": "our DFT code", "values": {"formation energy": -0.864, "cohesive energy": 6.8}, "vCPU_hours": 0.86, "longest_run": "Our DFT code, r²SCAN+rVV10 single point (20 atoms, 96 k-points, spin-polarised, light settings): 52 s on 16 vCPUs (Intel Xeon)"}, {"method": "r²SCAN-L", "program": "VASP 6.6.1", "notes": ["In our tests this functional took one or more elements, which it isn't run on, to energies that seem too low by over 0.1 eV per atom. A compound could do the same."], "values": {"formation energy": -0.737}}, {"method": "SCAN", "program": "VASP 6.6.1", "values": {"formation energy": -0.783}}, {"method": "r²SCAN+rVV10, corrected for spin–orbit coupling", "program": "our DFT code", "structure_from": "r²SCAN+rVV10", "spin_orbit_shift_from": {"formation energy": "r²SCAN+rVV10+SOC in our DFT code", "cohesive energy": "r²SCAN+rVV10+SOC in our DFT code"}, "values": {"formation energy": -0.867, "cohesive energy": 6.59}, "vCPU_hours": 0.12, "longest_run": "Our DFT code, r²SCAN+rVV10+SOC single point with density of states (10 atoms, 108 k-points, 864-point k-mesh for the density of states): 26 s on 16 vCPUs (AMD EPYC)"}, {"method": "r²SCAN, corrected for spin–orbit coupling", "program": "our DFT code", "structure_from": "r²SCAN", "spin_orbit_shift_from": {"formation energy": "r²SCAN+SOC in our DFT code", "cohesive energy": "r²SCAN+SOC in our DFT code"}, "values": {"formation energy": -0.846, "cohesive energy": 6.32}, "vCPU_hours": 0.08, "longest_run": "Our DFT code, r²SCAN+SOC single point with density of states (10 atoms, 108 k-points, 864-point k-mesh for the density of states): 18 s on 16 vCPUs (Intel Xeon)"}], "hybrid functionals": [{"method": "B3LYP", "program": "our DFT code", "values": {"formation energy": -0.669}, "vCPU_hours": 1.3, "H100_GPU_hours": 0.0017, "longest_run": "Our DFT code, B3LYP relaxation (10 atoms, 64 k-points, 6 steps): 3.1 min on 16 vCPUs (AMD EPYC)"}, {"method": "HSE06", "program": "our DFT code", "values": {"formation energy": -0.86}, "vCPU_hours": 1.1, "H100_GPU_hours": 0.0017, "longest_run": "Our DFT code, HSE06 relaxation (10 atoms, 64 k-points, 5 steps): 2.2 min on 16 vCPUs (AMD EPYC)"}, {"method": "HSE06", "program": "VASP 6.6.1", "values": {"formation energy": -0.856}}, {"method": "HSE06+D3", "program": "our DFT code", "values": {"formation energy": -0.972}, "vCPU_hours": 15, "longest_run": "Our DFT code, HSE06+D3 relaxation (10 atoms, 64 k-points, 5 steps): 55 min on 16 vCPUs (Intel Xeon)"}, {"method": "HSEsol", "program": "our DFT code", "values": {"formation energy": -0.904}, "vCPU_hours": 2.0, "H100_GPU_hours": 0.0017, "longest_run": "Our DFT code, HSEsol relaxation (10 atoms, 64 k-points, 5 steps): 5.6 min on 16 vCPUs (AMD EPYC)"}, {"method": "PBE0", "program": "our DFT code", "values": {"formation energy": -0.861}, "vCPU_hours": 1.6, "H100_GPU_hours": 0.0017, "longest_run": "Our DFT code, PBE0 relaxation (10 atoms, 64 k-points, 5 steps): 4.3 min on 16 vCPUs (AMD EPYC)"}, {"method": "r²SCAN0", "program": "our DFT code", "values": {"formation energy": -0.895}, "vCPU_hours": 1.6, "H100_GPU_hours": 0.0017, "longest_run": "Our DFT code, r²SCAN0 relaxation (10 atoms, 64 k-points, 5 steps): 4.3 min on 16 vCPUs (AMD EPYC)"}, {"method": "r²SCANh", "program": "our DFT code", "values": {"formation energy": -0.866}, "vCPU_hours": 1.0, "H100_GPU_hours": 0.0017, "longest_run": "Our DFT code, r²SCANh relaxation (10 atoms, 64 k-points, 4 steps): 2.0 min on 16 vCPUs (AMD EPYC)"}, {"method": "HSE06, corrected for spin–orbit coupling", "program": "our DFT code", "structure_from": "HSE06", "spin_orbit_shift_from": {"formation energy": "r²SCAN+SOC in our DFT code"}, "values": {"formation energy": -0.863}, "vCPU_hours": 0.076, "longest_run": "Our DFT code, r²SCAN+SOC single point with density of states (10 atoms, 108 k-points, 864-point k-mesh for the density of states): 17 s on 16 vCPUs (AMD EPYC)"}], "the RPA": [{"method": "RPA", "program": "VASP 6.6.1", "structure_from": "r²SCAN", "uncertainty_of_the_calculation": {"formation energy": 0.03, "cohesive energy": 0.16}, "notes": ["The RPA's orbitals, r²SCAN's and not PBEsol's, were chosen here partly because they matched measured energies and volumes slightly better, in tests that may have included this crystal."], "values": {"formation energy": -0.73, "cohesive energy": 6.33}}]}, "without_a_value": [{"methods": ["AFQMC on cohesion, on r²SCAN in our DFT code"], "why": "Our set-up doesn't run it: AFQMC isn't set up for Hf, for want of an atomic dataset with which its Hartree–Fock and RPA parts are known to be sound."}, {"methods": ["diffusion Monte Carlo on cohesion, on r²SCAN in our DFT code"], "why": "Our set-up doesn't run it: This tool has no energy for a free atom of Hf."}]}